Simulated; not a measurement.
{"material": "Sb(0001) on Ti-ended PbTiO₃(100) (tetragonal perovskite structure)", "family": "metal films on oxides and halides", "design": {"metal": "Sb(0001)", "substrate": "PbTiO3(100):Ti"}, "interface": "Sb(0001) on Ti-ended PbTiO₃(100) (tetragonal perovskite structure)", "metal_structure": "α-arsenic", "model": "A clean film on a clean face, at 0 K. It is strained to a common cell with at least six of its atoms to a layer, and never to a smaller one or a multiple of that, even where the two lattices match, so it usually meets the face at many different sites. The work of adhesion is the work to part them, or twice the metal's surface energy if that is less. The contact angle follows from it by the Young–Dupré equation.", "method": "r²SCAN+rVV10 with PAW at 450 eV, in the DFT code. The learned potential PET-MAD searched for the face's reconstruction and the film's placing, and DFT relaxed the lowest that it found, with the ceramic's lower half held and the film's outer layers rigid. There is no dipole correction. Each material's crystal and surface energy, and an insulator's band edges, were calculated once beforehand, and aren't among this design's timed runs.", "check_against_measurements": {"summary": "The work of adhesion was compared with published wetting, mostly read at second hand (Harding 1970, Ogino 1973, Li 1992, Gladkikh 2015, and others). Nearly all is of liquid drops, whose works were divided by 0.78, the median ratio of the liquids' measured tensions to the calculated surface energies. On 46 pairs, changes were 0.73 J/m² off, against 0.84 for predicting none, but changes of substrate alone were no better than predicting none, and Fe, Co and Ni on silica came out about 1 J/m² too low. So the least change is supported only for a change of metal. A single contact angle, fitted to all pairs, does better, at 0.60. Pairs that reacted in the laboratory were left out, though some are allowed here, such as Ti on MgO. The angle was not scored, and the height and the barrier are unchecked. Three pairs that were found later, on Y₂O₃ and BaTiO₃, were missed by 0.4 to 0.6 J/m², and leave those figures nearly as they are. Only 16 of the listed crystals were compared, so the rest are unchecked, as are films of Sb, Bi and compounds.", "properties": {"work of adhesion": {"bar": "missed, with an error in a change of 0.73 J/m² where at most 0.45 was allowed, and 73% of signs right where 80% were needed", "least_change_taken_as_resolved": "0.8 J/m²"}}, "failed": {"a work of adhesion's change between two substrates": "an error in a change of 0.68 J/m², against a bar of 0.45 and 0.60 for predicting no change"}}, "warnings": ["This face's ending names its highest atoms, or an ionic crystal's highest cation, which needn't make up its whole outer plane.", "There is no Hubbard U, and no spin unless the metal is a magnet, so electrons that pass to the oxide's cations are poorly described.", "There is no spin–orbit coupling, which weakens the bonds of metallic bismuth, and lowers the conduction edge of a compound of lead or bismuth."], "work_of_adhesion_J_per_m2": 0.44, "work_to_part_J_per_m2": 0.44, "work_to_part_before_sides_relax_J_per_m2": 0.45, "work_to_part_by_PET_MAD_J_per_m2": 0.22, "given_back_as_sides_relax_J_per_m2": {"film": 0.0, "ceramic": 0.01}, "contact_angle_degrees": 63, "metal_surface_energy_J_per_m2": 0.3, "ceramic_surface_energy_mean_of_both_faces_J_per_m2": 1.07, "first_layer_above_highest_ceramic_atom_angstrom": 2.89, "first_layer_to_nearest_ceramic_atom": {"Sb–Ti": {"least_angstrom": 3.11, "mean_angstrom": 3.3, "film_atoms": 7, "film_atoms_near_the_least": 5, "near_means_within_angstrom": 0.35}, "Sb–O": {"least_angstrom": 3.14, "mean_angstrom": 3.3, "film_atoms": 7, "film_atoms_near_the_least": 5, "near_means_within_angstrom": 0.35}, "Sb–Pb": {"least_angstrom": 5.14, "mean_angstrom": 5.31, "film_atoms": 7, "film_atoms_near_the_least": 6, "near_means_within_angstrom": 0.35}}, "in_the_top_angstrom_of_a_cell_of_the_bare_face": "2 O and 1 Ti", "area_angstrom2": 114.3, "film_principal_strains": [0.0547, -0.0454], "angle_as_laid_between_film_shortest_in_plane_bond_and_face_shortest_repeat_degrees": 25.0, "k_mesh": [6, 1, 1], "electron_barrier_with_HSE06_edges_eV": 1.73, "ceramic_HSE06_gap_on_its_mesh_eV": 2.93, "barrier_range_over_the_middle_atoms_eV": 0.25, "barrier_definition": "The bulk's HSE06 conduction edge, lined up on the electrostatic potential at the slab's middle atoms, less the slab's r²SCAN+rVV10 Fermi level. The range is the span of those atoms' line-ups. That span is between single sites of a thin, relaxed slab, and isn't the mean's error. In 173 test designs the innermost atoms alone moved the mean by at most about 0.25 eV.", "bulk_HSE06_and_r2SCAN_edges_seconds_on_16_CPUs": 9, "crystals": ["PbTiO₃ is indexed in P4mm, with a = 3.874 Å, c = 4.215 Å, as DFT relaxed it. It started from the Crystallography Open Database's entry 2107521, which PET-MAD relaxed first.", "Sb is indexed in R-3m, with a = 4.328 Å, c = 11.344 Å, as DFT relaxed it. It started from the Crystallography Open Database's entry 9009655, which PET-MAD relaxed first."], "structure_relaxed_by_PET_MAD": {"cell_angstrom": [[0.0, 4.215, 0.0], [-27.121, 0.0, 0.0], [0.0, 0.0, 32.958]], "elements": ["Ti", "Ti", "Ti", "Ti", "Ti", "Ti", "Ti", "O", "O", "O", "O", "O", "O", "O", "O", "O", "O", "O", "O", "O", "O", "Pb", "Pb", "Pb", "Pb", "Pb", "Pb", "Pb", "O", "O", "O", "O", "O", "O", "O", "Ti", "Ti", "Ti", "Ti", "Ti", "Ti", "Ti", "O", "O", "O", "O", "O", "O", "O", "O", "O", "O", "O", "O", "O", "O", "Pb", "Pb", "Pb", "Pb", "Pb", "Pb", "Pb", "O", "O", "O", "O", "O", "O", "O", "Ti", "Ti", "Ti", "Ti", "Ti", "Ti", "Ti", "O", "O", "O", "O", "O", "O", "O", "O", "O", "O", "O", "O", "O", "O", "Pb", "Pb", "Pb", "Pb", "Pb", "Pb", "Pb", "O", "O", "O", "O", "O", "O", "O", "Sb", "Sb", "Sb", "Sb", "Sb", "Sb", "Sb", "Sb", "Sb", "Sb", "Sb", "Sb", "Sb", "Sb", "Sb", "Sb", "Sb", "Sb", "Sb", "Sb", "Sb", "Sb", "Sb", "Sb", "Sb", "Sb", "Sb", "Sb", "Sb", "Sb", "Sb", "Sb", "Sb", "Sb", "Sb", "Sb", "Sb", "Sb", "Sb", "Sb", "Sb", "Sb"], "positions_angstrom": [[-21.301, 2.226, 15.036], [-17.434, 2.278, 15.084], [-13.545, 2.236, 15.079], [-9.68, 2.286, 15.036], [-5.796, 2.25, 15.102], [-1.93, 2.258, 15.006], [-25.18, 2.258, 15.105], [-21.312, 0.466, 15.016], [-17.437, 0.529, 15.132], [-13.555, 0.483, 15.079], [-9.684, 0.528, 15.064], [-5.805, 0.502, 15.13], [-1.938, 0.494, 15.006], [-25.186, 0.512, 15.152], [-23.227, 2.562, 15.243], [-19.391, 2.568, 15.245], [-15.486, 2.575, 15.235], [-11.615, 2.577, 15.251], [-7.75, 2.582, 15.234], [-3.85, 2.572, 15.252], [-0.02, 2.571, 15.242], [-23.244, 0.028, 13.369], [-19.367, 0.037, 13.347], [-15.483, 0.035, 13.383], [-11.629, 0.045, 13.344], [-7.721, 0.048, 13.376], [-3.882, 0.042, 13.349], [0.025, 0.044, 13.356], [-21.309, 2.577, 13.214], [-17.44, 2.594, 13.245], [-13.551, 2.582, 13.236], [-9.689, 2.607, 13.219], [-5.802, 2.582, 13.25], [-1.94, 2.594, 13.2], [-25.187, 2.579, 13.254], [-21.309, 2.257, 11.243], [-17.43, 2.264, 11.253], [-13.561, 2.263, 11.254], [-9.682, 2.265, 11.243], [-5.811, 2.264, 11.256], [-1.935, 2.259, 11.235], [-25.181, 2.262, 11.256], [-21.309, 0.5, 11.264], [-17.434, 0.509, 11.265], [-13.56, 0.506, 11.269], [-9.684, 0.51, 11.261], [-5.812, 0.507, 11.267], [-1.936, 0.503, 11.256], [-25.185, 0.505, 11.264], [-23.248, 2.629, 11.266], [-19.37, 2.632, 11.266], [-15.496, 2.634, 11.272], [-11.622, 2.636, 11.264], [-7.745, 2.635, 11.27], [-3.875, 2.632, 11.262], [0.004, 2.632, 11.266], [-23.246, 4.192, 9.332], [-19.372, 4.192, 9.332], [-15.498, 4.192, 9.332], [-11.623, 4.192, 9.332], [-7.749, 4.192, 9.332], [-3.874, 4.192, 9.332], [0.0, 4.192, 9.332], [-21.309, 2.609, 9.332], [-17.435, 2.609, 9.332], [-13.56, 2.609, 9.332], [-9.686, 2.609, 9.332], [-5.812, 2.609, 9.332], [-1.937, 2.609, 9.332], [-25.183, 2.609, 9.332], [-21.309, 2.232, 7.343], [-17.435, 2.232, 7.343], [-13.56, 2.232, 7.343], [-9.686, 2.232, 7.343], [-5.812, 2.232, 7.343], [-1.937, 2.232, 7.343], [-25.184, 2.232, 7.343], [-21.307, 0.454, 7.339], [-17.433, 0.454, 7.339], [-13.558, 0.454, 7.339], [-9.684, 0.454, 7.339], [-5.81, 0.454, 7.339], [-1.935, 0.454, 7.339], [-25.182, 0.454, 7.339], [-23.246, 2.63, 7.377], [-19.372, 2.63, 7.377], [-15.497, 2.63, 7.377], [-11.623, 2.63, 7.377], [-7.748, 2.63, 7.377], [-3.874, 2.63, 7.377], [-27.12, 2.63, 7.377], [-23.249, 3.999, 5.5], [-19.375, 3.999, 5.5], [-15.501, 3.999, 5.5], [-11.626, 3.999, 5.5], [-7.752, 3.999, 5.5], [-3.878, 3.999, 5.5], [-0.003, 3.999, 5.5], [-21.309, 2.619, 5.501], [-17.434, 2.619, 5.501], [-13.56, 2.619, 5.501], [-9.686, 2.619, 5.501], [-5.811, 2.619, 5.501], [-1.937, 2.619, 5.501], [-25.183, 2.619, 5.501], [-21.275, 5.371, 18.227], [-17.437, 7.577, 18.164], [-40.654, 5.95, 18.218], [-29.02, 4.655, 18.25], [-25.187, 7.054, 18.214], [-36.792, 3.948, 18.19], [-32.92, 6.497, 18.237], [-19.935, 7.484, 19.704], [-16.075, 5.549, 19.643], [-39.314, 3.854, 19.679], [-27.684, 6.802, 19.749], [-23.816, 5.013, 19.664], [-35.45, 6.13, 19.697], [-31.567, 4.431, 19.691], [-22.41, 7.078, 22.167], [-18.536, 5.272, 22.167], [-14.661, 3.465, 22.167], [-30.159, 6.476, 22.167], [-26.284, 4.669, 22.167], [-37.908, 5.874, 22.167], [-34.033, 4.067, 22.167], [-21.119, 5.071, 23.677], [-17.244, 7.479, 23.677], [-40.49, 5.673, 23.677], [-28.867, 4.469, 23.677], [-24.993, 6.877, 23.677], [-36.616, 3.866, 23.677], [-32.742, 6.275, 23.677], [-19.827, 7.279, 25.948], [-15.953, 5.472, 25.948], [-39.199, 3.666, 25.948], [-27.576, 6.676, 25.948], [-23.702, 4.87, 25.948], [-35.325, 6.074, 25.948], [-31.45, 4.268, 25.948], [-22.41, 7.078, 27.458], [-18.536, 5.272, 27.458], [-14.661, 3.465, 27.458], [-30.159, 6.476, 27.458], [-26.284, 4.669, 27.458], [-37.908, 5.874, 27.458], [-34.033, 4.067, 27.458]]}, "structure_relaxed_by_DFT": {"cell_angstrom": [[0.0, 4.215, 0.0], [-27.121, 0.0, 0.0], [0.0, 0.0, 32.958]], "elements": ["Ti", "Ti", "Ti", "Ti", "Ti", "Ti", "Ti", "O", "O", "O", "O", "O", "O", "O", "O", "O", "O", "O", "O", "O", "O", "Pb", "Pb", "Pb", "Pb", "Pb", "Pb", "Pb", "O", "O", "O", "O", "O", "O", "O", "Ti", "Ti", "Ti", "Ti", "Ti", "Ti", "Ti", "O", "O", "O", "O", "O", "O", "O", "O", "O", "O", "O", "O", "O", "O", "Pb", "Pb", "Pb", "Pb", "Pb", "Pb", "Pb", "O", "O", "O", "O", "O", "O", "O", "Ti", "Ti", "Ti", "Ti", "Ti", "Ti", "Ti", "O", "O", "O", "O", "O", "O", "O", "O", "O", "O", "O", "O", "O", "O", "Pb", "Pb", "Pb", "Pb", "Pb", "Pb", "Pb", "O", "O", "O", "O", "O", "O", "O", "Sb", "Sb", "Sb", "Sb", "Sb", "Sb", "Sb", "Sb", "Sb", "Sb", "Sb", "Sb", "Sb", "Sb", "Sb", "Sb", "Sb", "Sb", "Sb", "Sb", "Sb", "Sb", "Sb", "Sb", "Sb", "Sb", "Sb", "Sb", "Sb", "Sb", "Sb", "Sb", "Sb", "Sb", "Sb", "Sb", "Sb", "Sb", "Sb", "Sb", "Sb", "Sb"], "positions_angstrom": [[-21.31, 2.249, 15.01], [-17.441, 2.286, 15.051], [-13.556, 2.256, 15.043], [-9.689, 2.296, 15.014], [-5.808, 2.265, 15.066], [-1.94, 2.271, 14.989], [-25.188, 2.271, 15.069], [-21.311, 0.489, 15.001], [-17.439, 0.535, 15.104], [-13.557, 0.499, 15.054], [-9.686, 0.538, 15.041], [-5.81, 0.515, 15.107], [-1.939, 0.509, 14.988], [-25.19, 0.523, 15.127], [-23.231, 2.578, 15.224], [-19.392, 2.583, 15.234], [-15.49, 2.587, 15.218], [-11.619, 2.592, 15.238], [-7.757, 2.596, 15.222], [-3.855, 2.587, 15.233], [-0.026, 2.587, 15.228], [-23.254, 0.043, 13.344], [-19.375, 0.052, 13.326], [-15.495, 0.048, 13.354], [-11.636, 0.059, 13.323], [-7.737, 0.058, 13.348], [-3.889, 0.054, 13.328], [0.009, 0.055, 13.335], [-21.305, 2.594, 13.202], [-17.442, 2.598, 13.23], [-13.55, 2.595, 13.219], [-9.69, 2.612, 13.21], [-5.806, 2.592, 13.232], [-1.938, 2.605, 13.193], [-25.189, 2.588, 13.237], [-21.311, 2.256, 11.227], [-17.434, 2.26, 11.236], [-13.562, 2.26, 11.235], [-9.685, 2.262, 11.228], [-5.813, 2.261, 11.238], [-1.937, 2.257, 11.222], [-25.184, 2.259, 11.238], [-21.308, 0.495, 11.262], [-17.435, 0.5, 11.263], [-13.559, 0.498, 11.266], [-9.686, 0.501, 11.261], [-5.812, 0.499, 11.265], [-1.937, 0.496, 11.258], [-25.184, 0.498, 11.263], [-23.248, 2.616, 11.268], [-19.371, 2.618, 11.264], [-15.498, 2.62, 11.272], [-11.623, 2.62, 11.263], [-7.748, 2.621, 11.269], [-3.876, 2.618, 11.263], [0.002, 2.617, 11.264], [-23.246, 4.192, 9.332], [-19.372, 4.192, 9.332], [-15.498, 4.192, 9.332], [-11.623, 4.192, 9.332], [-7.749, 4.192, 9.332], [-3.874, 4.192, 9.332], [0.0, 4.192, 9.332], [-21.309, 2.609, 9.332], [-17.435, 2.609, 9.332], [-13.56, 2.609, 9.332], [-9.686, 2.609, 9.332], [-5.812, 2.609, 9.332], [-1.937, 2.609, 9.332], [-25.183, 2.609, 9.332], [-21.309, 2.232, 7.343], [-17.435, 2.232, 7.343], [-13.56, 2.232, 7.343], [-9.686, 2.232, 7.343], [-5.812, 2.232, 7.343], [-1.937, 2.232, 7.343], [-25.184, 2.232, 7.343], [-21.307, 0.454, 7.339], [-17.433, 0.454, 7.339], [-13.558, 0.454, 7.339], [-9.684, 0.454, 7.339], [-5.81, 0.454, 7.339], [-1.935, 0.454, 7.339], [-25.182, 0.454, 7.339], [-23.246, 2.63, 7.377], [-19.372, 2.63, 7.377], [-15.497, 2.63, 7.377], [-11.623, 2.63, 7.377], [-7.748, 2.63, 7.377], [-3.874, 2.63, 7.377], [-27.12, 2.63, 7.377], [-23.249, 3.999, 5.5], [-19.375, 3.999, 5.5], [-15.501, 3.999, 5.5], [-11.626, 3.999, 5.5], [-7.752, 3.999, 5.5], [-3.878, 3.999, 5.5], [-0.003, 3.999, 5.5], [-21.309, 2.619, 5.501], [-17.434, 2.619, 5.501], [-13.56, 2.619, 5.501], [-9.686, 2.619, 5.501], [-5.811, 2.619, 5.501], [-1.937, 2.619, 5.501], [-25.183, 2.619, 5.501], [-21.298, 5.304, 18.137], [-17.45, 7.619, 18.093], [-40.675, 5.893, 18.157], [-29.053, 4.64, 18.13], [-25.194, 7.063, 18.148], [-36.821, 3.97, 18.085], [-32.935, 6.473, 18.177], [-19.962, 7.445, 19.636], [-16.117, 5.562, 19.603], [-39.336, 3.814, 19.634], [-27.723, 6.796, 19.656], [-23.844, 5.001, 19.622], [-35.495, 6.135, 19.621], [-31.59, 4.403, 19.644], [-22.398, 7.088, 22.011], [-18.524, 5.281, 22.011], [-14.65, 3.475, 22.011], [-30.147, 6.486, 22.011], [-26.273, 4.679, 22.011], [-37.896, 5.883, 22.011], [-34.021, 4.077, 22.011], [-21.107, 5.08, 23.521], [-17.232, 7.489, 23.521], [-40.479, 5.683, 23.521], [-28.856, 4.478, 23.521], [-24.981, 6.887, 23.521], [-36.604, 3.876, 23.521], [-32.73, 6.285, 23.521], [-19.815, 7.288, 25.792], [-15.941, 5.482, 25.792], [-39.187, 3.676, 25.792], [-27.564, 6.686, 25.792], [-23.69, 4.88, 25.792], [-35.313, 6.084, 25.792], [-31.438, 4.278, 25.792], [-22.398, 7.088, 27.303], [-18.524, 5.281, 27.303], [-14.65, 3.475, 27.303], [-30.147, 6.486, 27.303], [-26.273, 4.679, 27.303], [-37.896, 5.883, 27.303], [-34.021, 4.077, 27.303]]}, "run_times": ["search of a film's placings with PET-MAD (147 atoms): 125 s on 16 vCPUs (AMD EPYC).", "r²SCAN+rVV10 relaxation of a slab, 5 runs (42 to 147 atoms): 61 to 476 s each on 16 vCPUs (AMD EPYC, Intel Xeon).", "r²SCAN+rVV10 levels of a slab (147 atoms): 156 s on 16 vCPUs (Intel Xeon)."]}